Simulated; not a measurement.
{"formula": "RbLuBeS3", "space_group": "Cmcm", "property": "electric field gradients and quadrupole couplings", "method": {"name": "r²SCAN", "program": "dft", "known_error": "In our tests on 74 crystals, 83 quadrupole couplings of various elements lay typically 10% from the measured ones, and within 25% four times in five, though small ones can be far off."}, "notes": ["The gradients are for atoms at rest. Vzz is the tensor's principal value of largest size. A coupling is the size of eQVzz/h, for the isotope's tabulated quadrupole moment Q (Stone, IAEA, INDC(NDS)-0833, 2021). A site's number counts its element's sites in the structure's order.", "Spin–orbit coupling is left out, which can move the gradients at and beside Lu. In our tests it moved some heavy elements' by next to nothing, and Bi's in Bi₂Se₃ by over half.", "The remaining notes are on the crystal's structure and ground state.", "The gap in r²SCAN is typically 20 to 30% too narrow, by our tests."], "caution": "Some of these results are doubtful; see the notes after them.", "values": {"sites": {"Rb": {"Vzz_1e21_V_per_m2": -3.3, "asymmetry": 0.82, "Vzz_axis": "along b", "isotope": "87Rb", "quadrupole_coupling_size_MHz": 10.6, "highest_NQR_line_MHz": 5.88}, "Lu": {"Vzz_1e21_V_per_m2": 10.6, "asymmetry": 0.1, "isotope": "175Lu", "quadrupole_coupling_size_MHz": 899, "highest_NQR_line_MHz": 192}, "Be": {"Vzz_1e21_V_per_m2": -0.42, "asymmetry": 0.42, "isotope": "9Be", "quadrupole_coupling_size_MHz": 0.532, "highest_NQR_line_MHz": 0.274}, "S1": {"Vzz_1e21_V_per_m2": 5.25, "asymmetry": 0.15, "isotope": "33S", "quadrupole_coupling_size_MHz": 8.81, "highest_NQR_line_MHz": 4.42}, "S2": {"Vzz_1e21_V_per_m2": 4.44, "asymmetry": 0.15, "isotope": "33S", "quadrupole_coupling_size_MHz": 7.45, "highest_NQR_line_MHz": 3.74}}}, "structure": {"cell": {"a": 3.814, "b": 14.69, "c": 10.199}, "sites": [["Rb", "4c", 0, 0.2611, 0.25], ["Lu", "4a", 0, 0, 0], ["Be", "4c", 0, 0.5403, 0.25], ["S", "4c", 0, 0.9509, 0.25], ["S", "8f", 0, 0.3855, 0.5759]], "relaxed_in": "r²SCAN", "starting_structure": "a calculated one from the Open Quantum Materials Database"}, "ground_state": {"method": "r²SCAN", "program": "dft", "energy_above_hull_meV_per_atom": 19, "magnetic_order": "none"}, "notes_on_the_results": {"notes": ["Where the asymmetry is near 1, Vzz's sign and axis say little."]}, "run_times": {"this_property": ["r²SCAN single point with electric field gradients (12 atoms, 144 k-points): 34 s on 4 vCPUs (Intel Xeon)."]}}